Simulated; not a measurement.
{"formula": "NdBr3", "space_group": "Cmcm", "property": "dielectric response", "method": {"name": "r²SCAN perturbation theory for the field, and r²SCAN+rVV10 finite displacements for the vibrations, at 0 K", "program": "our DFT code", "known_error": "In our tests against measurements, in r²SCAN, electronic permittivities of main-group and closed-shell compounds were typically 4% too high (65 crystals), and static ones under 20 were 4% off (85, mostly measured at room temperature), but no tested crystal had 4f in the core without being an oxide."}, "notes": ["The indices and the reflectance, at normal incidence, hold well below the gap and above the vibrations, and the polarisability is by Clausius and Mossotti's relation. A single permittivity is a mean over directions, and the single index and the reflectance follow from the mean electronic permittivity. The principal indices are listed lowest first, and the birefringence is their spread.", "Tensors have x along a and y in the plane of a and b, and a Born tensor is that of the atom at its site's listed position, with a row for each direction of the field. An element's sites are numbered in the structure's order.", "The listed frequencies are harmonic, at Γ and transverse, with each degenerate set given once. Stability away from Γ wasn't calculated.", "The remaining notes are on the crystal's structure and ground state.", "Nd is calculated as trivalent, with its 4f electrons held in the core, so their moment and levels are left out. Its PAW file is pslibrary's, regenerated with an added f projector that was set by agreement with VASP.", "The gap in r²SCAN+rVV10 is usually too narrow, but the 4f levels that are left out, above all Pr's and Tb's, can really lie inside a wide gap, and make the real one narrower still."], "structure": {"cell": {"a": 4.113, "b": 12.658, "c": 9.165}, "sites": [["Nd", "4c", 0, 0.2433, 0.25], ["Br", "4c", 0, 0.5801, 0.25], ["Br", "8f", 0, 0.1447, 0.5648]], "relaxed_in": "r²SCAN+rVV10", "starting_structure": "a calculated one from the Materials Project"}, "values": {"static_permittivity": 8.24, "electronic_permittivity": 4.2, "ionic_permittivity": 4.04, "refractive_index": 2.05, "principal_refractive_indices": [1.913, 2.099, 2.127], "birefringence": 0.214, "reflectance_below_the_gap": 0.118, "electronic_polarisability_Å3_per_formula_unit": 14.7, "static_permittivity_tensor": [[10.3, 0, 0], [0, 4.81, 0], [0, 0, 9.64]], "electronic_permittivity_tensor": [[4.52, 0, 0], [0, 3.66, 0], [0, 0, 4.41]], "born_charges_e": [{"site": "Nd", "mean": 3.7, "tensor": [[4.6, 0, 0], [0, 2.61, 0], [0, 0, 3.88]]}, {"site": "Br1", "mean": -1.24, "tensor": [[-1.84, 0, 0], [0, -1.29, 0], [0, 0, -0.59]]}, {"site": "Br2", "mean": -1.23, "tensor": [[-1.38, 0, 0], [0, -0.66, -0.13], [0, -0.09, -1.64]]}], "infrared_active_frequencies_cm-1": [79, 93, 120, 124, 132, 146, 167, 173], "permittivity_that_each_adds": [0.06, 0.94, 0.24, 0.03, 1.68, 0.74, 0.0, 0.35], "other_optical_frequencies_cm-1": [55, 65, 70, 88, 93, 111, 115, 117, 136, 142, 155, 167, 169], "highest_polar_longitudinal_frequency_cm-1": 197}, "ground_state": {"method": "r²SCAN+rVV10", "program": "our DFT code", "energy_above_hull_meV_per_atom": 0, "magnetic_order_without_4f_moments": "none"}, "notes_on_the_results": {"notes": ["Light that passes straight through the layers has indices of 2.099 and 2.127, which differ by 0.028.", "For a field straight across the layers the static permittivity is 4.81. Of the 4.04 that the ions add to the mean permittivity, 1.68 comes from the vibration at 132 cm⁻¹ (kinetic energy 52% Nd and 48% Br), 0.94 from that at 93 cm⁻¹ (66% Br and 34% Nd) and 0.74 from that at 146 cm⁻¹ (72% Br and 28% Nd). The polar vibrations' mean frequency, weighted by what each adds and taken over inverse squares, is 121 cm⁻¹.", "The lowest optical vibration's kinetic energy is 58% Nd and 42% Br, and the highest one's 51% Nd and 49% Br.", "The structure's symmetry forbids piezoelectricity."]}, "run_times": {"this_property": ["Our DFT code, r²SCAN+rVV10 finite-difference Γ-point phonons with their ground state (8 atoms, 48 k-points): 2.2 min on 16 vCPUs (AMD EPYC).", "Our DFT code, r²SCAN DFPT permittivity and Born charges with their ground state (8 atoms, 48 k-points, 192-point k-mesh for the field's response in a reduced basis, 320-point k-mesh for the sum of the electric susceptibility): 61 s on 16 vCPUs (AMD EPYC).", "Together these used 51 vCPU-minutes."]}}